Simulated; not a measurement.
{"formula": "Ac2ZnPtO6", "space_group": "P2_1/c", "property": "electric field gradients and quadrupole couplings", "method": {"name": "r²SCAN", "program": "dft", "known_error": "In our tests on 74 crystals, 83 quadrupole couplings of various elements lay typically 10% from the measured ones, and within 25% four times in five, though small ones can be far off."}, "notes": ["The gradients are for atoms at rest. Vzz is the tensor's principal value of largest size. A coupling is the size of eQVzz/h, for the isotope's tabulated quadrupole moment Q (Stone, IAEA, INDC(NDS)-0833, 2021). A site's number counts its element's sites in the structure's order.", "Spin–orbit coupling is left out, which can move the gradients at and beside Pt. In our tests it moved some heavy elements' by next to nothing, and Bi's in Bi₂Se₃ by over half.", "We haven't compared a gradient at Ac with measurement, so the known error doesn't cover it.", "The remaining notes are on the crystal's structure and ground state.", "The gap of an oxide of Zn, Cd, In or tetravalent Sn in r²SCAN is often half the real one.", "With spin–orbit coupling a gap in r²SCAN is usually too narrow, so it needn't be nearer the real one than the gap without."], "caution": "Some of these results are doubtful; see the notes after them.", "structure": {"cell": {"a": 5.748, "b": 5.679, "c": 9.888, "beta": 125.51}, "sites": [["Zn", "2a", 0, 0, 0], ["Pt", "2d", 0.5, 0, 0.5], ["Ac", "4e", 0.2547, 0.0242, 0.75], ["O", "4e", 0.1855, 0.0066, 0.2525], ["O", "4e", 0.2646, 0.7219, 0.0367], ["O", "4e", 0.315, 0.227, 0.0367]], "relaxed_in": "r²SCAN", "starting_structure": "a calculated one from the Alexandria database"}, "values": {"sites": {"Zn": {"Vzz_1e21_V_per_m2": 0.35, "asymmetry": 0.28, "Vzz_axis": "at 48° to its shortest bond (to O)", "isotope": "67Zn", "quadrupole_coupling_size_MHz": 1.02, "highest_NQR_line_MHz": 0.302}, "Pt": {"Vzz_1e21_V_per_m2": null}, "Ac": {"Vzz_1e21_V_per_m2": -21.4, "asymmetry": 0.2}, "O1": {"Vzz_1e21_V_per_m2": 12.4, "asymmetry": 0.03, "isotope": "17O", "quadrupole_coupling_size_MHz": 7.69, "highest_NQR_line_MHz": 2.31}, "O2": {"Vzz_1e21_V_per_m2": 12.4, "asymmetry": 0.06, "isotope": "17O", "quadrupole_coupling_size_MHz": 7.69, "highest_NQR_line_MHz": 2.3}, "O3": {"Vzz_1e21_V_per_m2": 12.3, "asymmetry": 0.04, "isotope": "17O", "quadrupole_coupling_size_MHz": 7.63, "highest_NQR_line_MHz": 2.29}}}, "ground_state": {"method": "r²SCAN", "program": "dft", "energy_above_hull_meV_per_atom": 0, "magnetic_order": "none"}, "notes_on_the_results": {"notes": ["In 10²¹ V/m², Vzz comes out as −0.74 (asymmetry 0.87) at Pt. That isn't given as a value, since it's what is left of large parts that cancel, on which our codes have disagreed.", "Where the asymmetry is near 1, Vzz's sign and axis say little."]}, "run_times": {"this_property": ["r²SCAN single point with electric field gradients (20 atoms, 150 k-points): 19 s on 16 vCPUs (Intel Xeon)."]}}